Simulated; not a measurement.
{"material": "amorphous Hf₅₀Al₂₉La₂₁ oxynitride with 11% N", "family": "amorphous high-κ oxides", "design": {"base": "Hf", "second": "La", "second_percent": 21, "third": "Al", "third_percent": 29, "fourth": null, "fourth_percent": 0, "nitrogen": 11}, "nominal_atomic_percent": {"Al": 10.91, "Hf": 18.81, "La": 7.9, "N": 6.86, "O": 55.53}, "method": "One cell of this glass, which learned potentials quenched from the melt and DFT then relaxed. One cell's values scatter about the glass's. Springs kept the hot anions from pairing. So fast a quench leaves more disorder than a real glass has, and the composition may really crystallise or unmix. VASP then calculated the cells in r²SCAN+rVV10 at one k-point, without spin. A cell counts as relaxed if no force is over 0.15 eV/Å. A learned potential proposes how the ions follow a strain or a field, and directions in which it slides are pinned. That can leave one cell's modulus a fifth too high. The moduli are Voigt's averages, an upper bound. Neighbours are counted within 1.32 times the cation's usual distance to its three nearest anions, and their means are over the cations. The mean bond length averages each kind of bond's median. The formation energy is from the elements' crystals and molecules, whose runs had their own cutoff and k-meshes, with no correction. The electrons' responses are plain r²SCAN's. The spectrum is of independent electrons on a finer mesh, with the empty bands raised by HSE06's shift. Tauc's line is fitted where α is 30,000 to 200,000 per cm, and no gap is given where it ends well below the cells' lowest transitions. The index is at 633 nm, from ε∞ in a finite field, with that spectrum's dispersion.", "check_against_measurements": {"summary": "Against measurements on dense films and bulk glasses of oxides and oxynitrides, this method's mean error, and its root-mean-square error in a change, were: density 1% low and 5% (45 cases); Young's modulus 18% low and 21% (29 cases); index 1% high and 3% (34 cases); dielectric constant κ 3% low and 37% (76 cases); Tauc gap 13% low and 23% (31 cases, and 1 with no value). Over amorphous materials of all sorts, they were 1% high and 2% for 50 bond lengths, and 1% high and 13% for 53 coordination numbers. No formation energy or thermal conductivity was compared.", "properties": {"density": {"bar": "met", "least_change_taken_as_resolved": "12%"}, "Young's modulus": {"bar": "missed, with an error in a change of 21% (23% among films), against a bar of 11% and 64% for predicting no change", "least_change_taken_as_resolved": "26%"}, "refractive index": {"bar": "missed, with an error in a change of 4.1% among films, against a bar of 3.5% and 19% for predicting no change", "least_change_taken_as_resolved": "7%"}, "dielectric constant κ": {"bar": "missed, with an error in a change of 37% (45% among films), against a bar of 15% and 90% for predicting no change", "least_change_taken_as_resolved": "57%"}, "Tauc gap": {"bar": "missed, with an error in a change of 23%, against a bar of 9% and 39% for predicting no change", "least_change_taken_as_resolved": "26%"}, "mean bond length": {"bar": "missed, with an error in a change of 2.7% among films, against a bar of 2% and 22% for predicting no change", "least_change_taken_as_resolved": "4%"}, "mean coordination number": {"bar": "missed, with an error in a change of 13% (15% among films), against a bar of 10% and 69% for predicting no change", "least_change_taken_as_resolved": "17%"}}}, "atoms_in_the_cell": {"Al": 11, "Hf": 19, "La": 8, "N": 7, "O": 56}, "density_g_per_cm3": 7.376, "youngs_modulus_gpa": 131.525, "mean_coordination": 5.895, "mean_bond_length_angstrom": 2.162, "formation_energy_ev_per_atom": -3.375, "bulk_modulus_gpa": 119.706, "shear_modulus_gpa": 49.938, "failures": [], "structure_from_the_learned_potential": {"cubic_cell_side_angstrom": 10.965, "positions_angstrom": {"Al": [[1.23, 3.411, 3.29], [0.413, 7.513, 10.598], [7.835, 5.152, 2.01], [0.536, 5.159, 5.453], [10.275, 3.293, 1.788], [6.353, 8.345, 5.218], [5.983, 9.551, 10.827], [8.212, 0.334, 1.423], [7.36, 4.923, 8.438], [8.854, 1.789, 9.259], [6.768, 2.052, 7.023]], "Hf": [[9.618, 9.187, 5.043], [1.136, 2.249, 9.095], [1.819, 4.585, 0.469], [4.185, 3.568, 9.025], [8.178, 5.77, 4.818], [0.515, 0.142, 3.32], [5.221, 6.474, 10.553], [3.255, 8.924, 1.424], [2.755, 8.766, 9.179], [6.326, 2.59, 3.801], [2.12, 5.793, 8.137], [0.914, 7.035, 2.767], [10.9, 10.699, 7.485], [4.543, 0.286, 8.831], [7.207, 10.131, 7.603], [0.459, 10.462, 10.884], [9.658, 4.424, 10.164], [6.003, 10.456, 3.29], [6.851, 2.997, 0.195]], "La": [[5.053, 5.481, 6.343], [2.688, 8.828, 5.435], [4.479, 5.119, 2.471], [3.54, 1.379, 1.182], [9.861, 2.413, 5.586], [9.89, 7.354, 7.88], [8.557, 8.171, 0.968], [3.289, 2.109, 5.784]], "N": [[10.852, 2.139, 3.099], [8.736, 3.92, 1.044], [2.157, 3.999, 9.438], [1.707, 8.735, 0.085], [6.952, 9.954, 1.381], [7.722, 3.403, 9.356], [4.17, 9.913, 10.443]], "O": [[10.244, 0.603, 9.389], [10.182, 3.066, 8.79], [1.776, 1.089, 10.553], [3.153, 6.973, 6.814], [9.108, 9.617, 7.268], [4.035, 4.613, 0.089], [3.63, 9.883, 7.69], [1.147, 6.541, 4.651], [3.281, 4.33, 7.21], [0.228, 3.188, 0.233], [7.482, 2.482, 5.488], [4.626, 7.442, 1.289], [9.87, 10.659, 1.346], [8.44, 6.57, 2.816], [5.655, 5.283, 8.875], [4.326, 10.457, 2.194], [5.561, 2.866, 1.869], [2.599, 3.372, 2.152], [8.219, 1.197, 7.687], [6.469, 8.448, 6.952], [5.109, 2.051, 10.168], [6.479, 5.297, 0.866], [0.319, 5.708, 10.375], [5.116, 1.072, 4.265], [1.244, 10.15, 8.824], [9.161, 7.323, 5.608], [1.107, 7.491, 8.786], [10.624, 7.291, 1.27], [1.485, 3.695, 4.992], [4.715, 3.809, 4.512], [3.534, 6.878, 9.499], [1.652, 10.785, 1.718], [9.876, 4.66, 4.958], [2.344, 6.155, 1.637], [5.783, 0.534, 7.085], [0.349, 4.704, 2.388], [0.41, 9.066, 6.345], [5.488, 3.149, 7.393], [2.41, 8.356, 3.134], [7.274, 4.399, 3.496], [10.784, 9.047, 3.484], [0.732, 1.555, 7.143], [6.581, 7.93, 10.363], [0.407, 5.447, 7.166], [10.063, 8.66, 10.102], [8.064, 1.392, 10.964], [7.585, 9.492, 4.551], [7.508, 1.104, 2.893], [4.985, 9.142, 4.508], [2.025, 0.384, 4.564], [8.617, 5.928, 9.262], [10.156, 0.176, 5.191], [6.527, 10.48, 9.388], [7.524, 5.239, 6.72], [6.285, 6.684, 4.698], [3.233, 1.778, 8.289]]}}, "structure_relaxed_by_dft": {"cubic_cell_side_angstrom": 10.926, "positions_angstrom": {"Al": [[1.258, 3.393, 3.319], [0.396, 7.517, 10.529], [7.882, 5.122, 1.929], [0.522, 5.128, 5.48], [10.29, 3.256, 1.762], [6.309, 8.288, 5.143], [5.999, 9.496, 10.747], [8.186, 0.412, 1.438], [7.329, 4.868, 8.425], [8.818, 1.754, 9.217], [6.812, 2.28, 7.27]], "Hf": [[9.564, 9.112, 4.99], [1.159, 2.167, 9.043], [1.96, 4.558, 0.54], [4.147, 3.573, 8.962], [8.107, 5.685, 4.798], [0.48, 0.113, 3.275], [5.201, 6.457, 10.557], [3.257, 8.802, 1.359], [2.738, 8.672, 8.956], [6.377, 2.561, 3.874], [1.966, 5.763, 8.29], [0.886, 6.993, 2.766], [10.763, 10.649, 7.48], [4.503, 0.296, 8.818], [7.136, 10.177, 7.48], [0.509, 10.42, 10.842], [9.863, 4.459, 10.149], [5.963, 10.419, 3.26], [6.747, 3.035, 0.12]], "La": [[4.977, 5.645, 6.451], [2.643, 8.918, 5.384], [4.589, 5.101, 2.545], [3.553, 1.345, 1.223], [9.827, 2.36, 5.556], [9.73, 7.301, 7.83], [8.593, 8.242, 1.095], [3.379, 2.171, 5.78]], "N": [[10.853, 2.119, 3.086], [8.78, 3.907, 0.932], [2.157, 3.927, 9.441], [1.71, 8.689, 0.024], [6.907, 10.009, 1.353], [7.424, 3.132, 8.994], [4.177, 9.764, 10.34]], "O": [[10.261, 0.639, 9.419], [10.107, 3.057, 8.808], [1.908, 1.024, 10.463], [3.054, 7.263, 7.162], [9.01, 9.506, 7.206], [4.084, 4.53, 0.136], [3.598, 9.965, 7.578], [1.181, 6.489, 4.661], [3.172, 4.509, 7.207], [0.353, 3.159, 0.26], [7.445, 2.613, 5.608], [4.701, 7.36, 1.38], [9.842, 10.667, 1.373], [8.415, 6.534, 2.801], [5.645, 5.293, 8.871], [4.294, 10.356, 2.164], [5.653, 2.75, 1.841], [2.667, 3.359, 2.231], [8.362, 1.089, 7.584], [6.38, 8.449, 6.876], [5.015, 2.024, 10.126], [6.503, 5.197, 0.791], [0.542, 5.699, 10.246], [5.085, 1.077, 4.23], [1.235, 10.119, 8.741], [9.103, 7.245, 5.538], [0.953, 7.526, 8.718], [10.581, 7.093, 1.192], [1.47, 3.663, 5.025], [4.761, 3.836, 4.514], [3.409, 6.761, 9.657], [1.639, 10.736, 1.684], [9.831, 4.625, 4.929], [2.399, 6.176, 1.669], [5.783, 0.741, 7.169], [0.404, 4.675, 2.378], [0.352, 9.05, 6.279], [5.305, 3.254, 7.237], [2.336, 8.372, 3.094], [7.274, 4.352, 3.388], [10.655, 8.911, 3.372], [0.645, 1.528, 7.108], [6.616, 7.863, 10.377], [0.312, 5.401, 7.191], [9.979, 8.664, 10.114], [8.036, 1.462, 0.002], [7.534, 9.415, 4.472], [7.562, 1.094, 2.99], [4.935, 9.087, 4.458], [1.994, 0.327, 4.537], [8.605, 5.766, 9.285], [10.063, 0.14, 5.065], [6.525, 10.407, 9.302], [7.473, 5.322, 6.74], [6.2, 6.612, 4.64], [3.189, 1.818, 8.2]]}}, "run_times": ["melt and quench on the learned potential PET-MAD-S 1.6 (with VASP's single points, to correct its pressure), 6 runs (101 atoms): 3,964 to 4,861 s each on 4 vCPUs (AMD EPYC, Intel Xeon).", "r²SCAN+rVV10 relaxation in VASP, 6 runs (101 atoms): 331 to 959 s each on 16 vCPUs (AMD EPYC, Intel Xeon).", "r²SCAN response to a field in VASP, 4 runs (101 atoms): 1,119 to 2,871 s each on 16 vCPUs (AMD EPYC, Intel Xeon).", "r²SCAN+rVV10 force constants in VASP, 4 runs (101 atoms): 539 to 1,610 s each on 16 vCPUs (AMD EPYC).", "r²SCAN+rVV10 elastic constants in VASP, 6 runs (101 atoms): 1,053 to 2,061 s each on 16 vCPUs (AMD EPYC, Intel Xeon).", "HSE06 levels in VASP, 4 runs (101 atoms): 282 to 445 s each on 16 vCPUs (AMD EPYC).", "r²SCAN optical spectrum in VASP, 4 runs (101 atoms): 368 to 1,267 s each on 16 vCPUs (AMD EPYC, Intel Xeon)."]}